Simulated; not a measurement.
{"formula": "TiSe2", "space_group": "P-3m1", "property": "thermal expansion", "method": {"name": "harmonic phonons by finite displacements in r²SCAN+rVV10", "program": "Our DFT code for the forces and phonopy 4.13 for the interpolation, with our own scripts for the force constants and sums", "known_error": "In our tests of r²SCAN, 11 of 136 crystals with a measured structure had an imaginary mode, and in 7 crystals whose lowest mode was at 20i to 73i cm⁻¹, VASP's lay within 9 cm⁻¹ of it."}, "notes": ["The electrons are smeared by 0.15 eV, which weakens any anomaly that comes from the Fermi surface.", "In a metal an imaginary mode can depend on the functional: in our test on a compound without moments, one of about 70i cm⁻¹ in r²SCAN was a real 75 in PBEsol.", "The k-points can move a metal's low modes far: in our tests a denser mesh raised one by half in one metal, and made a large imaginary one real in another."], "caution": "Some of these results are doubtful; see the notes after them.", "structure": {"cell": {"a": 3.543, "c": 6.083}, "sites": [["Ti", "1a", 0, 0, 0], ["Se", "2d", "1/3", "2/3", 0.2501]], "relaxed_in": "r²SCAN+rVV10", "starting_structure": "a measured one from the Crystallography Open Database"}, "values": {"mean_linear_expansion_at_300_K_1e-6_per_K": null}, "ground_state": {"method": "r²SCAN+rVV10", "program": "our DFT code", "energy_above_hull_meV_per_atom": 0, "magnetic_order": "none"}, "notes_on_the_results": {"notes": ["No expansion was calculated, since the quasi-harmonic approximation needs every phonon to be real.", "The imaginary modes weren't calculated again with more k-points, although too few can make one where the bands are steep.", "There are imaginary modes at 2 of the 4 wavevectors that were calculated. The lowest calculated mode is 46i cm⁻¹ at L. It has 76% of its kinetic energy on Ti and 24% on Se, and moves the atoms mostly perpendicular to c. Ti moves furthest. So the crystal, as calculated, would distort at 0 K, unless zero-point motion prevents it. Heat can make such a structure stable, which harmonic phonons can't show.", "The remaining notes are on the crystal's structure and ground state.", "Only estimates put some other structures of this formula higher, so one may still be lower. They rest on stored DFT results in our DFT code's r²SCAN, shifted by a fit to the scale of our DFT code's r²SCAN+rVV10. Only the shift depends on structures that a learned potential relaxed."]}, "run_times": {"this_property": ["Our DFT code, r²SCAN+rVV10 single point (3 atoms, 2,560 k-points): 18 s on 4 vCPUs (AMD EPYC).", "Our DFT code, r²SCAN+rVV10 single point, 15 runs: from 16 s (3 atoms, 2,560 k-points) to 43 s (6 atoms, 1,280 k-points) on 16 vCPUs (AMD EPYC), summing to 7.1 min.", "phonopy, phonon spectrum and thermal properties from given force constants (3 atoms): 1 s on 4 vCPUs (AMD EPYC).", "phonopy, phonon density of states from given force constants (3 atoms): 1 s on 4 vCPUs (AMD EPYC).", "Together these used 1.9 vCPU-hours."]}}